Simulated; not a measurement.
{"formula": "VPtSi", "space_group": "Pnma", "property": "magnetic ground state among collinear orders", "method": {"name": "r²SCAN", "program": "dft", "known_error": "On insulators without a U in our tests, it told rightly whether a magnet has a net moment or is an antiferromagnet in 124 of 135, missed measured ordered moments by 0.4 μB on average, and gave an order to 9 of 22 that really have none. Its competing phases and elements may have used any of our builds. Put on one zero, their energies agreed within 0.13 meV per atom in nine of ten, but about one magnetic run in fifty ended in another state."}, "notes": ["The moments are spins alone, and a site's is that within a sphere whose radius is about 0.4 of its atom's shortest bond.", "The values with spin–orbit coupling rest on a further run, with no atom moved and the spins started along c. All the others leave it out."], "caution": "Some of these results are doubtful; see the notes after them.", "structure": {"cell": {"a": 6.209, "b": 3.852, "c": 7.227}, "sites": [["V", "4c", 0.0284, 0.25, 0.1745], ["Pt", "4c", 0.1513, 0.25, 0.5651], ["Si", "4c", 0.2595, 0.25, 0.8768]], "relaxed_in": "r²SCAN", "starting_structure": "a calculated one from the Alexandria database"}, "values": {"magnetic_order": "antiferromagnetic", "kind_of_order_is_decided_in_this_method": true, "net_moment_μB_per_formula_unit": 0.0, "site_moments_μB": {"V": [1.94, -1.94]}, "with_spin_orbit": {"sizes_of_spin_moments_μB": {"V": 1.94}}, "without_it_on_the_same_k_points": {"sizes_of_spin_moments_μB": {"V": 1.94}}, "list_of_orders": [{"order": "the ground state's order (spins opposed in all of the V–V pairs at 3.19 Å and all at 3.29 Å)", "energy_meV_per_magnetic_atom": -225}, {"order": "spins opposed in all of the V–V pairs at 3.19 Å and none at 3.29 Å", "energy_meV_per_magnetic_atom": -175}, {"order": "spins opposed in half of the V–V pairs at 3.19 Å and all at 3.29 Å", "energy_meV_per_magnetic_atom": -88}, {"order": "spins opposed in none of the V–V pairs at 3.19 Å and all at 3.29 Å", "energy_meV_per_magnetic_atom": -70}, {"order": "parallel spins (1.2 μB on V)", "energy_meV_per_magnetic_atom": 0}]}, "ground_state": {"method": "r²SCAN", "program": "dft", "energy_above_hull_meV_per_atom": 0}, "notes_on_the_results": {"notes": ["By their coarse meshes of k-points, the list's energies can be several meV off.", "Spins are opposed in all of the V–V pairs at 3.19 Å and in all at 3.29 Å. The spins form alternating (110) layers, 1.6 Å apart.", "This is the lowest state found from 21 collinear starts. The list's distances and energies, per V, are from rougher runs with fewer k-points, on one structure close to the final one. With the two compared states relaxed and with the full k-points, this state lies 197 meV per V below parallel spins. The list leaves out further states, from −49 up.", "Calculated moments can open a gap as narrow as this crystal's in one that is really a metal, as r²SCAN's do in TaSe₂, though a real gap may also be wider."]}}